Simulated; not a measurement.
{"formula": "MgWO4", "space_group": "I4_1/amd", "property": "elastic stiffness", "method": {"name": "r²SCAN, from the stresses under small strains with the atoms relaxed, at 0 K", "program": "dft", "known_error": "In our tests of r²SCAN on semiconductors and insulators without moments, the bulk modulus was typically 6% from the measured one (167 crystals), and the shear modulus 4%, mostly too high (57)."}, "notes": ["The values leave out spin–orbit coupling.", "The remaining notes are on the crystal's structure and ground state.", "In a wide-gap oxide of Ti, V, Nb, Ta, Mo or W, the gap in r²SCAN is typically 0 to 15% below the measured edge of absorption, by our tests."], "caution": "Some of these results are doubtful; see the notes after them.", "values": {"bulk_modulus_GPa": null, "shear_modulus_GPa": null, "young_modulus_GPa": null, "poisson_ratio": null, "elastically_stable": null, "elastic_constants_GPa": null, "density_g_per_cm3": 5.94}, "measured": ["Measured on MgWO4 (P2/c): density 6.89 g/cm³."], "structure": {"origin_choice": 2, "cell": {"a": 6.719, "c": 6.742}, "sites": [["Mg", "4a", 0, 0.75, 0.125], ["W", "4b", 0, 0.25, 0.375], ["O", "16h", 0, 0.0378, 0.2178]], "relaxed_in": "r²SCAN", "starting_structure": "a guess, made by putting other elements into a known structure and scaling its cell"}, "ground_state": {"method": "r²SCAN", "program": "dft", "energy_above_hull_meV_per_atom": 135, "magnetic_order": "none"}, "notes_on_the_results": {"notes": ["A strain of about 1% moves atoms by up to 0.24 Å, too far for the stresses to be taken as linear in it, so there are no reliable elastic constants. The crystal is very soft along that motion, or unstable. Atoms of the site O move furthest, one of them roughly along [101], under the strain ε₂ = −1%, ε₅ = +1.5% (x along a and y in the plane of a and b).", "A linear fit to the stresses all the same gives, in GPa, C₁₁ = 129, C₁₂ = 112, C₁₃ = 68.8, C₃₃ = 98.1, C₄₄ = −49.5, C₆₆ = 33.8 (atoms relaxed under strains of about 1%, x along a and y in the plane of a and b). By those the crystal would be mechanically unstable, but such a fit can't show that it is. These numbers may be far off, and don't count as results.", "The remaining notes are on the crystal's structure and ground state.", "The crystal lies 135 meV per atom above another structure of this formula, a measured one (COD 9013903) in space group P2/c."]}, "run_times": {"this_property": ["r²SCAN relaxation in a fixed cell for the elastic constants, 2 runs (12 atoms, 5×5×5 k-mesh): 13 s (7 steps) and 15 s (8 steps) on 16 vCPUs (Intel Xeon).", "r²SCAN relaxation in a fixed cell for the elastic constants, 2 runs (12 atoms, 5×5×5 k-mesh, 4 steps): 22 to 23 s each on 4 vCPUs (Intel Xeon).", "Together these used 10 vCPU-minutes."]}}